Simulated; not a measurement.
{"molecule": "Ir(CO)(NO)", "what": "How carbonyl(nitrosyl)iridium ionises, takes up an electron and breaks into ions, in the gas", "formula": "CIrNO2", "ligands": {"CO": "carbonyl", "NO": "nitrosyl"}, "about": "Each species is calculated as one molecule in vacuum, in its lowest form found. Molecules are chosen to fill series, and some have never been made.", "series": ["The ions of M(CO)(NO), in the gas", "The ions of Ir(CO)L (L neutral), in the gas", "The ions of Ir(CO)ₙ(NO), in the gas", "Ions by the loss of CO from M(CO)(NO), in the gas", "Ions by the loss of CO from Ir(CO)L (L neutral), in the gas", "Ions by the loss of CO from Ir(CO)ₙ(NO), in the gas", "Ions by the loss of NO from M(CO)(NO), in the gas", "Ions by the loss of L from Ir(CO)L (L neutral), in the gas", "Ions by the loss of NO from Ir(CO)ₙ(NO), in the gas"], "method": {"program": "PySCF 2.15.1, with density fitting. Our own code converges most of its orbitals, by direct minimisation, moves the atoms, and does some of its sums in a faster order.", "structures": "Relaxed in ωB97X-D3(BJ) and def2-TZVP (def2-SVP on C and H past 12 atoms), with core potentials beyond Kr, and with diffuse s and p functions for an anion. Differences of its forces gave the harmonic vibrations. Hirshfeld's charges and spins rest on spherical, spin-restricted Hartree–Fock atoms in their ground configurations, with fractional fillings.", "search": "A neutral's shapes, conformers and spins were searched with the learned potential OrbMol-v2, and then with DFT. Each ion was relaxed in its likely spins, first in def2-SVP, from the neutral's structure, from forms that the potential proposed and, with up to 8 atoms, from stretched and bent ones. It's the lowest form that any start reached, even if its bonds changed. Other isomers weren't searched for, and may lie lower.", "energies": "Differences of single points on those structures, with all electrons and scalar relativity (X2C), in x2c-TZVPPall with diffuse s, p and d functions (on H, x2c-TZVPall with a diffuse s). Each electronic state is the lowest found in ωB97X-D3(BJ), and the other methods start from it. Open shells are unrestricted, and so is a singlet where that was found to lower it. The main method is ωB97M-V, whose VV10 term is added after convergence, and B2GP-PLYP is a double hybrid. Each species has the spin that is lowest in ωB97M-V, unless all three other functionals put another lower. PBE0, and r²SCAN more so, tend to spread a hole or an extra electron too widely, which makes such ions too stable. An anion counts only if it holds its electron, in ωB97M-V and at its own structure, since the energy of one that doesn't depends on the basis.", "CCSD(T)": "On BHandHLYP's determinant of the same state, in x2c-QZVPPall with diffuse s to f functions (on H, x2c-TZVPPall with diffuse s and p). The empty orbitals are cut to the natural ones with fillings over about 10⁻⁴, and MP2 adds the rest. The valence is correlated, with the outer core of groups 1 to 12 and the filled d shell of groups 13 and 14. It isn't extrapolated to a complete basis.", "shared_terms": "Every method's value includes the same spin–orbit shift, from two-component X2C with Boettger's screening, in a split-valence basis, with 30% exact and 70% non-collinear Slater exchange, whose spin part is scaled where a transition metal's spin would otherwise change. In tests that scaling itself lowered a state by up to 0.14 eV (2% of an ionisation energy), and which states had it isn't recorded. The shift can also miss much of a degenerate level's lowering, which matters most in small radicals of heavy metals. Adiabatic values and thresholds are for 0 K, with the same unscaled zero-point energies. Vertical ones have none. An affinity is positive where the anion lies below the neutral.", "neutrals_whose_search_was_refined_in_PBE0-D3(BJ)_in_dft": ["CO", "NO"]}, "checks_against_measurements": ["On 24 measured vertical ionisation energies of transition metals' compounds (d⁰ and d¹⁰ halides and oxides, metallocenes and two carbonyls), ωB97M-V is off by a mean of 0.22 eV (2.3%), which passes the limit of 5% that was set beforehand, as do its trends. It had no case like this one, so this counts as unchecked.", "On 23 measured adiabatic ionisation energies of transition metals' compounds (small oxides, carbonyls, Cp compounds and three monofluorides), ωB97M-V is off by a mean of 0.22 eV (2.9%), which passes the limit of 5% that was set beforehand, as do its trends. It had no case like this one, so this counts as unchecked.", "On 36 measured adiabatic electron affinities of transition metals' compounds (mostly oxides and carbonyls, with only two halides), ωB97M-V is off by a mean of 0.20 eV (9.8%), which passes the limit of 12% that was set beforehand, as do its trends. It had no case like this one, so this counts as unchecked.", "On 14 measured vertical detachment energies (two thirds of them of metal halides' closed-shell anions), ωB97M-V is off by a mean of 0.13 eV (2.7%), but that is too few to judge. It gave no value for 1 more. Its mean signed error is -2.0%, and its largest is 0.22 eV. Its differences between related molecules are 17% off, and 5 of the 5 that are clearly not zero have the right sign. The other methods' mean errors are PBE0-D3(BJ) 11.1% on 14, r²SCAN-D4 15.0% on 14, B2GP-PLYP-D3(BJ) 5.4% on 14, CCSD(T) 1.2% on 14.", "On 16 measured thresholds of dissociative ionisation (of halomethanes, three hydrides and three carbonyls), ωB97M-V is off by a mean of 0.25 eV (2.1%), which passes the limit of 3% that was set beforehand, as do its trends. It had no case like this one, so this counts as unchecked.", "Vertical affinities and the other thresholds have no check of their own."], "check_of_the_search": "120 of these molecules, of up to 25 atoms, were drawn at random and calculated again from other starts, with twice the search. Of 63 main-group ones, 59 kept their ionisation energies and adiabatic affinity within 0.05 eV (about 0.5% of an ionisation energy), and in 1 a value changed by over 0.2 eV or only one search found the ion. Of 57 with a transition metal, 54 kept their ionisation energies and adiabatic affinity within 0.05 eV (about 0.5% of an ionisation energy), and in none a value changed by over 0.2 eV or only one search found the ion.", "check_in_a_second_code": "Psi4 1.11 repeated ωB97M-V's single points for 56 small molecules drawn at random, from its own first guess and with no search for the electronic state. Of 99 adiabatic ionisation energies and affinities, 88 agree within 0.02 eV (about 0.2% of an ionisation energy, or 1% of an affinity), and 9 differ by over 0.1 eV. In 8 of those Psi4's total energies are the higher, as they would be if it stopped in a higher state. The median difference is 0.3 meV. ", "doubts": ["Some of these results are doubtful; see the notes after them."], "ionisation": {"vertical_ionisation_energy": {"eV": {"ωB97M-V": 8.73, "PBE0-D3(BJ)": 8.91, "r²SCAN-D4": 8.98, "B2GP-PLYP-D3(BJ)": 9.65, "CCSD(T)": 9.08}, "agreement": "They agree on its sign, and span 0.92 eV (11% of ωB97M-V's).", "of_which_eV": {"spin–orbit": -0.13}}, "adiabatic_ionisation_energy": {"eV": {"ωB97M-V": 8.38, "PBE0-D3(BJ)": 8.65, "r²SCAN-D4": 8.79, "B2GP-PLYP-D3(BJ)": 9.52, "CCSD(T)": 8.82}, "agreement": "They agree on its sign, and span 1.14 eV (14% of ωB97M-V's).", "of_which_eV": {"zero-point": -0.01, "spin–orbit": -0.19}}, "the_ion's_relaxation_from_the_neutral's_structure_in_ωB97M-V_eV": -0.28, "the_orbital_that_is_emptied_in_ωB97M-V": {"percent_on": {"Ir 5d": 75, "Ir 6s": 18}, "rms_radius_Å": 1.3, "without_that_electron_it_is_a": "doublet"}}, "attachment": {"vertical_electron_affinity": {"eV": {"ωB97M-V": 1.21, "PBE0-D3(BJ)": 1.25, "r²SCAN-D4": 1.25, "B2GP-PLYP-D3(BJ)": 0.67, "CCSD(T)": 1.04}, "agreement": "They agree on its sign, and span 0.58 eV (48% of ωB97M-V's).", "of_which_eV": {"spin–orbit": 0.12}}, "adiabatic_electron_affinity": {"eV": {"ωB97M-V": 1.53, "PBE0-D3(BJ)": 1.58, "r²SCAN-D4": 1.64, "B2GP-PLYP-D3(BJ)": 0.76, "CCSD(T)": 1.38}, "agreement": "They agree on its sign, and span 0.88 eV (58% of ωB97M-V's).", "of_which_eV": {"zero-point": 0.05, "spin–orbit": 0.1}}, "anion's_vertical_detachment_energy": {"eV": {"ωB97M-V": 1.9, "PBE0-D3(BJ)": 1.9, "r²SCAN-D4": 1.81, "B2GP-PLYP-D3(BJ)": 2.11, "CCSD(T)": 1.76}, "agreement": "They agree on its sign, and span 0.35 eV (18% of ωB97M-V's).", "of_which_eV": {"spin–orbit": 0.07}}, "the_ion's_relaxation_from_the_neutral's_structure_in_ωB97M-V_eV": -0.3, "the_extra_electron's_orbital_in_the_relaxed_anion_in_ωB97M-V": {"percent_on": {"Ir 5d": 35, "N 2p": 29, "O 2p": 17, "C 2p": 12, "beyond the free atoms' filled and partly filled shells": 7}, "rms_radius_Å": 2.0, "note": "One of the two states is a broken-symmetry singlet, which can make this orbital too local.", "without_that_electron_it_is_a": "singlet"}}, "breaking": {"a_threshold_is": "The least energy that an electron has to bring, for two parts at rest in their lowest forms. An ion can appear later than that, since no barrier or rate of breaking is calculated, and attachment happens only at the molecule's resonances, which aren't calculated either. A negative threshold means that the step gives out energy. To break a bond into neutrals or an ion pair, an electron usually has to excite the molecule first, which can take several eV more than the energy given. Only the breaks that are listed were calculated, and another, such as one within a ligand or the loss of H2 or HX, may need less.", "breaks": [{"parts": [{"species": "Ir(NO)", "name": "nitrosyliridium", "spins": {"Ir(NO)": "singlet", "Ir(NO)⁺": "doublet", "Ir(NO)⁻": "doublet"}, "in_ωB97M-V_eV": {"adiabatic ionisation energy": 7.89, "adiabatic electron affinity": 1.37}}, {"species": "CO", "name": "carbon monoxide", "spins": {"CO": "singlet", "CO⁺": "doublet"}, "in_ωB97M-V_eV": {"adiabatic ionisation energy": 14.21}, "notes": ["No form of CO⁻ was found that holds its electron and lies less than 1 eV above CO, in ωB97X-D3(BJ) and without zero-point energy."]}], "thresholds": [{"bond dissociation energy at 0 K": "Ir(CO)(NO) → Ir(NO) + CO", "eV": {"ωB97M-V": 2.34, "PBE0-D3(BJ)": 2.75, "r²SCAN-D4": 2.98, "B2GP-PLYP-D3(BJ)": 2.53, "CCSD(T)": 2.4}, "agreement": "They agree on its sign, and span 0.64 eV (27% of ωB97M-V's).", "of_which_eV": {"zero-point": -0.09, "spin–orbit": 0.03}}, {"dissociative ionisation": "e⁻ + Ir(CO)(NO) → Ir(NO)⁺ + CO + 2 e⁻", "eV": {"ωB97M-V": 10.23, "PBE0-D3(BJ)": 10.9, "r²SCAN-D4": 11.22, "B2GP-PLYP-D3(BJ)": 11.43, "CCSD(T)": 10.74}, "agreement": "They agree on its sign, and span 1.20 eV (12% of ωB97M-V's).", "of_which_eV": {"zero-point": -0.09, "spin–orbit": -0.34}, "dissociation_energy_of_Ir(CO)(NO)⁺_into_these_in_ωB97M-V_eV": 1.85}, {"dissociative ionisation": "e⁻ + Ir(CO)(NO) → Ir(NO) + CO⁺ + 2 e⁻", "eV": {"ωB97M-V": 16.55, "PBE0-D3(BJ)": 16.72, "r²SCAN-D4": 16.82, "B2GP-PLYP-D3(BJ)": 16.56, "CCSD(T)": 16.4}, "agreement": "They agree on its sign, and span 0.42 eV (3% of ωB97M-V's).", "of_which_eV": {"zero-point": -0.08, "spin–orbit": 0.03}, "dissociation_energy_of_Ir(CO)(NO)⁺_into_these_in_ωB97M-V_eV": 8.17}, {"dissociative attachment": "e⁻ + Ir(CO)(NO) → Ir(NO)⁻ + CO", "eV": {"ωB97M-V": 0.97, "PBE0-D3(BJ)": 1.25, "r²SCAN-D4": 1.37, "B2GP-PLYP-D3(BJ)": 1.28, "CCSD(T)": 0.84}, "agreement": "They agree on its sign, and span 0.53 eV (55% of ωB97M-V's).", "of_which_eV": {"zero-point": -0.13, "spin–orbit": -0.03}, "dissociation_energy_of_Ir(CO)(NO)⁻_into_these_in_ωB97M-V_eV": 2.5}, {"ion pair": "e⁻ + Ir(CO)(NO) → Ir(NO)⁻ + CO⁺ + e⁻", "eV": {"ωB97M-V": 15.18, "PBE0-D3(BJ)": 15.23, "r²SCAN-D4": 15.21, "B2GP-PLYP-D3(BJ)": 15.3, "CCSD(T)": 14.84}, "agreement": "They agree on its sign, and span 0.46 eV (3% of ωB97M-V's).", "of_which_eV": {"zero-point": -0.13, "spin–orbit": -0.03}}]}, {"parts": [{"species": "Ir(CO)", "name": "carbonyliridium", "spins": {"Ir(CO)": "doublet", "Ir(CO)⁺": "triplet", "Ir(CO)⁻": "singlet"}, "in_ωB97M-V_eV": {"adiabatic ionisation energy": 8.41, "adiabatic electron affinity": 0.89}}, {"species": "NO", "name": "nitric oxide", "spins": {"NO": "doublet", "NO⁺": "singlet", "NO⁻": "triplet"}, "in_ωB97M-V_eV": {"adiabatic ionisation energy": 9.35, "adiabatic electron affinity": 0.11}}], "thresholds": [{"bond dissociation energy at 0 K": "Ir(CO)(NO) → Ir(CO) + NO", "eV": {"ωB97M-V": 2.04, "PBE0-D3(BJ)": 2.59, "r²SCAN-D4": 3.03, "B2GP-PLYP-D3(BJ)": 3.01, "CCSD(T)": 2.61}, "agreement": "They agree on its sign, and span 0.99 eV (49% of ωB97M-V's).", "of_which_eV": {"zero-point": -0.09, "spin–orbit": -0.24}}, {"dissociative ionisation": "e⁻ + Ir(CO)(NO) → Ir(CO)⁺ + NO + 2 e⁻", "eV": {"ωB97M-V": 10.45, "PBE0-D3(BJ)": 11.15, "r²SCAN-D4": 11.76, "B2GP-PLYP-D3(BJ)": 11.77, "CCSD(T)": 11.29}, "agreement": "They agree on its sign, and span 1.32 eV (13% of ωB97M-V's).", "of_which_eV": {"zero-point": -0.09, "spin–orbit": -0.26}, "dissociation_energy_of_Ir(CO)(NO)⁺_into_these_in_ωB97M-V_eV": 2.07}, {"dissociative ionisation": "e⁻ + Ir(CO)(NO) → Ir(CO) + NO⁺ + 2 e⁻", "eV": {"ωB97M-V": 11.38, "PBE0-D3(BJ)": 12.16, "r²SCAN-D4": 12.62, "B2GP-PLYP-D3(BJ)": 12.35, "CCSD(T)": 11.82}, "agreement": "They agree on its sign, and span 1.24 eV (11% of ωB97M-V's).", "of_which_eV": {"zero-point": -0.06, "spin–orbit": -0.23}, "dissociation_energy_of_Ir(CO)(NO)⁺_into_these_in_ωB97M-V_eV": 3.0}, {"dissociative attachment": "e⁻ + Ir(CO)(NO) → Ir(CO)⁻ + NO", "eV": {"ωB97M-V": 1.14, "PBE0-D3(BJ)": 1.4, "r²SCAN-D4": 1.75, "B2GP-PLYP-D3(BJ)": 1.53, "CCSD(T)": 1.17}, "agreement": "They agree on its sign, and span 0.61 eV (54% of ωB97M-V's).", "of_which_eV": {"zero-point": -0.1, "spin–orbit": 0.12}, "dissociation_energy_of_Ir(CO)(NO)⁻_into_these_in_ωB97M-V_eV": 2.68}, {"dissociative attachment": "e⁻ + Ir(CO)(NO) → Ir(CO) + NO⁻", "eV": {"ωB97M-V": 1.93, "PBE0-D3(BJ)": 2.39, "r²SCAN-D4": 2.73, "B2GP-PLYP-D3(BJ)": 2.95, "CCSD(T)": 2.6}, "agreement": "They agree on its sign, and span 1.02 eV (53% of ωB97M-V's).", "of_which_eV": {"zero-point": -0.12, "spin–orbit": -0.23}, "dissociation_energy_of_Ir(CO)(NO)⁻_into_these_in_ωB97M-V_eV": 3.46}, {"ion pair": "e⁻ + Ir(CO)(NO) → Ir(CO)⁺ + NO⁻ + e⁻", "eV": {"ωB97M-V": 10.34, "PBE0-D3(BJ)": 10.95, "r²SCAN-D4": 11.46, "B2GP-PLYP-D3(BJ)": 11.71, "CCSD(T)": 11.28}, "agreement": "They agree on its sign, and span 1.37 eV (13% of ωB97M-V's).", "of_which_eV": {"zero-point": -0.13, "spin–orbit": -0.26}}]}], "notes": ["In ωB97M-V the lowest dissociative ionisation here is e⁻ + Ir(CO)(NO) → Ir(NO)⁺ + CO + 2 e⁻, at 10.23 eV. It's the lowest in the other methods too.", "In ωB97M-V the lowest dissociative attachment here is e⁻ + Ir(CO)(NO) → Ir(NO)⁻ + CO, at 0.97 eV. It's the lowest in the other methods too."]}, "structures": [{"species": "Ir(CO)(NO)", "spin": "singlet", "starts_relaxed": {"by the learned potential": 32, "by DFT": 5}, "in_ωB97X-D3(BJ)": {"parts": [{"part": "Ir", "count": 1, "Hirshfeld_charge_e": 0.09}, {"part": "CO", "count": 1, "distances_Å": {"Ir–C": 1.856}, "Hirshfeld_charge_e": -0.04}, {"part": "NO", "count": 1, "distances_Å": {"Ir–N": 1.737}, "Hirshfeld_charge_e": -0.04}], "angles_degrees": {"C–Ir–N": [121]}, "zero_point_energy_eV": 0.44, "harmonic_wavenumbers_cm⁻¹": "85 330 363 460 522 571 748 1892 2134", "atoms_Å": "Ir 0.000 0.000 0.000; C -1.031 -1.118 -1.064; O -1.810 -1.794 -1.558; N -0.571 0.555 1.544; O -1.364 0.608 2.382"}}, {"species": "Ir(CO)(NO)⁺", "spin": "doublet", "⟨S²⟩_in_ωB97M-V": 0.8, "spins_relaxed": ["doublet", "quartet"], "starts_relaxed": {"by the learned potential": 32, "by DFT": 12}, "in_ωB97X-D3(BJ)": {"parts": [{"part": "Ir", "count": 1, "Hirshfeld_charge_e": 0.48, "Hirshfeld_spin": 1.2}, {"part": "CO", "count": 1, "distances_Å": {"Ir–C": 1.968}, "Hirshfeld_charge_e": 0.23, "Hirshfeld_spin": 0.03}, {"part": "NO", "count": 1, "distances_Å": {"Ir–N": 1.796}, "Hirshfeld_charge_e": 0.29, "Hirshfeld_spin": -0.23}], "angles_degrees": {"C–Ir–N": [135]}, "zero_point_energy_eV": 0.431, "harmonic_wavenumbers_cm⁻¹": "47 308 325 390 395 502 618 2089 2283", "atoms_Å": "Ir 0.000 0.000 0.000; C -1.193 -1.099 -1.115; O -1.940 -1.719 -1.673; N -0.096 0.738 1.634; O -0.523 1.014 2.630"}}, {"species": "Ir(CO)(NO)⁻", "spin": "doublet", "⟨S²⟩_in_ωB97M-V": 0.9, "starts_relaxed": {"by the learned potential": 16, "by DFT": 7}, "in_ωB97X-D3(BJ)": {"parts": [{"part": "Ir", "count": 1, "Hirshfeld_charge_e": -0.3, "Hirshfeld_spin": -0.13}, {"part": "CO", "count": 1, "distances_Å": {"Ir–C": 1.82}, "Hirshfeld_charge_e": -0.33, "Hirshfeld_spin": 0.18}, {"part": "NO", "count": 1, "distances_Å": {"Ir–N": 1.807}, "Hirshfeld_charge_e": -0.37, "Hirshfeld_spin": 0.95}], "angles_degrees": {"C–Ir–N": [138]}, "zero_point_energy_eV": 0.388, "harmonic_wavenumbers_cm⁻¹": "67 168 352 443 444 542 596 1691 1960", "atoms_Å": "Ir 0.000 0.000 0.000; C -0.585 -1.088 -1.336; O -1.076 -1.862 -2.066; N -0.335 0.270 1.755; O -0.824 0.144 2.842"}}], "notes_on_the_results": {"doubts": ["ωB97M-V is 0.94 eV from CCSD(T) for e⁻ + Ir(CO)(NO) → Ir(CO)⁺ + NO⁻ + e⁻ (and over 0.35 eV for the adiabatic ionisation energy and 5 more thresholds), so the main value is unsure.", "CCSD(T) is unsure, since its triples move it by 1.07 eV for e⁻ + Ir(CO)(NO) → Ir(CO)⁺ + NO + 2 e⁻ (and over 0.6 eV for 4 more thresholds).", "The double hybrid lies 0.78 eV outside the other functionals' range for the adiabatic electron affinity (and over 0.6 eV for the vertical ionisation energy and the adiabatic ionisation energy). Either side may be wrong, as where one determinant describes a species badly.", "The spin–orbit shift, which is only rough for a transition metal's ions, is 0.34 eV for e⁻ + Ir(CO)(NO) → Ir(NO)⁺ + CO + 2 e⁻.", "In the reference determinant of CCSD(T), Ir(CO)(NO)⁺ is a mixture of spins (⟨S²⟩ is 0.98, against 0.75 for a pure doublet), which makes CCSD(T) and B2GP-PLYP-D3(BJ) less sure.", "In ωB97M-V, Ir(CO)(NO)⁻ is a mixture of spins (⟨S²⟩ is 0.90, against 0.75 for a pure doublet), and no energy is corrected for that.", "In the reference determinant of CCSD(T), Ir(NO)⁺ is a mixture of spins (⟨S²⟩ is 0.91, against 0.75 for a pure doublet), which makes CCSD(T) and B2GP-PLYP-D3(BJ) less sure.", "In the reference determinant of B2GP-PLYP-D3(BJ), Ir(CO)(NO)⁺ at the neutral's structure is a mixture of spins (⟨S²⟩ is 1.10, against 0.75 for a pure doublet), which makes B2GP-PLYP-D3(BJ) less sure.", "In the reference determinant of B2GP-PLYP-D3(BJ), Ir(CO)(NO)⁻ at the neutral's structure is a mixture of spins (⟨S²⟩ is 1.04, against 0.75 for a pure doublet), which makes B2GP-PLYP-D3(BJ) less sure.", "In ωB97M-V, Ir(CO)(NO) at the anion's structure is a mixture of spins (⟨S²⟩ is 0.27, against 0.00 for a pure singlet), and no energy is corrected for that."]}, "run_times": ["search over shapes, conformers and spins, with the learned potential OrbMol-v2, 3 runs (3 to 5 atoms): 11 to 22 s each on 4 vCPUs (AMD EPYC, Intel Xeon).", "ωB97X-D3(BJ) relaxations of a neutral species, with its vibrations, and its single points in four functionals and with spin–orbit coupling, and its ions at that structure, its Hartree–Fock orbitals and its dipole in small fields, in PySCF, 5 runs (2 to 5 atoms): 21 to 717 s each on 4 vCPUs (AMD EPYC).", "CCSD(T) in a quadruple-zeta basis, in PySCF, 6 runs (5 atoms): 171 to 1,974 s each on 16 vCPUs (AMD EPYC).", "search over the ions' shapes, conformers and spins, with the learned potential OrbMol-v2, 3 runs (3 to 5 atoms): 16 to 35 s each on 4 vCPUs (AMD EPYC).", "ωB97X-D3(BJ) relaxations of a cation, with its vibrations, and its single points in four functionals and with spin–orbit coupling, in PySCF, 5 runs (2 to 5 atoms): 20 to 1,457 s each on 4 vCPUs (AMD EPYC).", "ωB97X-D3(BJ) relaxations of an anion, with its vibrations, and its single points in four functionals and with spin–orbit coupling, in PySCF, 4 runs (2 to 5 atoms): 55 to 1,462 s each on 4 vCPUs (AMD EPYC, Intel Xeon).", "CCSD(T) in a quadruple-zeta basis, in PySCF, 12 runs (3 atoms): 65 to 237 s each on 8 vCPUs (AMD EPYC, Intel Xeon).", "CCSD(T) in a quadruple-zeta basis, in PySCF, 5 runs (2 atoms): 7 to 22 s each on 4 vCPUs (AMD EPYC).", "ωB97X-D3(BJ) relaxations of an anion, in PySCF (2 atoms): 14 s on 4 vCPUs (AMD EPYC).", "a repeat of two charges' ωB97M-V single points, for the orbital between them, in PySCF (5 atoms): 162 s on 4 vCPUs (AMD EPYC)."]}